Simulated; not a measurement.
{"formula": "LaBiSb2", "space_group": "P4/mmm", "property": "plasma frequency and Fermi velocity", "method": {"name": "r²SCAN+rVV10", "program": "The DFT code and BoltzTraP2 26.3.1", "known_error": "In our tests on 28 metals, its plasma frequencies missed the measured ones by 13% in the median and were mostly too high, most of all in the magnets Fe and FeSn, at 1.7 and 2.6 times the measured."}, "notes": ["BoltzTraP2 interpolated the bands from 415 irreducible k-points. The sums over the Fermi surface are at 300 K, without spin–orbit coupling. The plasma frequency is Drude's, unscreened. All electrons are taken to have one mean free path λ, which isn't calculated. Correlations that make electrons heavier are left out."], "values": {"plasma_frequency_eV": 6.75, "rms_fermi_velocity_1e5_m_per_s": 9.75, "resistivity_times_mean_free_path_1e-16_ohm_m2": 11.1, "lowest_plasma_frequency_eV": 6.64, "highest_plasma_frequency_eV": 6.8, "resistivity_times_mean_free_path_along_best_axis_1e-16_ohm_m2": 11.1, "resistivity_times_mean_free_path_along_worst_axis_1e-16_ohm_m2": 11.1}, "structure": {"cell": {"a": 5.099, "c": 4.469}, "sites": [["La", "1a", 0, 0, 0], ["Bi", "1c", 0.5, 0.5, 0], ["Sb", "2e", 0, 0.5, 0.5]], "relaxed_in": "r²SCAN+rVV10", "starting_structure": "a calculated one from the Alexandria database"}, "ground_state": {"method": "r²SCAN+rVV10", "program": "dft", "energy_above_hull_meV_per_atom": 110, "magnetic_order": "none"}, "notes_on_the_results": {"notes": ["The plasma frequency is 6.80 eV in the ab plane and 6.64 along c, with a root mean square of 6.75. On their own k-mesh, these sums have 0.53 states per eV and atom at the Fermi level."]}, "run_times": {"this_property": ["r²SCAN+rVV10 single point with band energies, 2 runs (4 atoms, 384 k-points): 8 s (bands at 80 k-points) and 12 s (bands at 165 k-points) on 4 vCPUs (AMD EPYC).", "r²SCAN+rVV10 single point with band energies, 3 runs (4 atoms, 384 k-points): from 6 s to 7 s (both of those: bands at 320 k-points) on 16 vCPUs, summing to 19 s.", "BoltzTraP2, band interpolation and Boltzmann transport, 3 runs (4 atoms, 5 bands): from 8 s (80 irreducible k-points) to 11 s (415 irreducible k-points) on 4 vCPUs (Intel Xeon), summing to 30 s.", "Together these used 8.4 vCPU-minutes."]}}